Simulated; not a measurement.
{"formula": "CrAs", "space_group": "Pnma", "property": "relaxed structure and ground state", "method": {"name": "revPBE", "program": "dft", "in_general": "The crystal is relaxed with density functional theory in a plane-wave PAW code, using revPBE, a GGA functional, with spin. DFT starts from a learned potential's guess (PET-MAD or PET-OMat) where that lies near the starting structure, and from the starting structure too where the guess goes far. A few collinear magnetic orders are tried wherever a moment survives, and the relaxation keeps the starting symmetry unless such an order lowers it. All this is at 0 K, for perfectly ordered crystals, without zero-point energy, spin–orbit coupling, a Hubbard U or long-range dispersion forces."}, "caution": "Some of these results are doubtful; see the notes after them.", "values": {"volume_Å3_per_atom": 16.2, "density_g_per_cm3": 6.5, "formation_energy_eV_per_atom": -0.185, "band_gap_eV": 0.0, "magnetic_order": "antiferromagnetic", "net_spin_moment_μB_per_formula_unit": 0.0, "largest_atomic_spin_moment_μB": 2.45}, "structure": {"cell": {"a": 5.653, "b": 3.681, "c": 6.229}, "sites": [["Cr", "4c", 0.0047, 0.25, 0.2146], ["As", "4c", 0.2122, 0.25, 0.5862]], "relaxed_in": "revPBE", "starting_structure": "a measured one from the Crystallography Open Database", "before_relaxation": {"space_group": "Pnma", "cell": {"a": 5.741, "b": 3.486, "c": 6.222}, "sites": [["Cr", "4c", 0.01, 0.25, 0.19], ["As", "4c", 0.2, 0.25, 0.58]]}}, "measured": ["Measured at an unlisted temperature: a = 5.741 Å, b = 3.486 Å and c = 6.222 Å (Wyckoff, Crystal Structures, volume 1, 1963; COD 9008929). The relaxed volume is 4.1% larger. In the measured cell, the relaxed fractional coordinates put every atom within 0.16 Å of its measured place."], "notes_on_the_results": {"notes": ["Relaxed CrAs: space group Pnma, 8 atoms in the primitive cell, 16.20 Å³ per atom, 6.50 g/cm³", "Neighbours: Cr has 6 As at 2.50 to 2.59 Å and 2 Cr at 2.86 Å [CrAs₆ octahedron, angles 77 to 100°]. As has 6 Cr at 2.50 to 2.59 Å.", "Formation energy: −0.185 eV per atom, from antiferromagnetic bcc Cr (space group Im-3m) and grey As (space group R-3m).", "Magnetism: antiferromagnetic, with no net moment. Spins are opposed in half of the Cr–Cr pairs at 2.86 Å and in all at 3.25 Å. The spins form (101) layers 1.8 to 2.4 Å apart, two up and two down. The moments within atomic spheres, whose radii are about 0.4 of each atom's shortest bond and so grow with it, are Cr ±2.45 and ±2.37; As ±0.07 μB.", "This is the lowest state found from 15 collinear starts. On the structure relaxed from parallel spins, rougher runs with fewer k-points give the states these energies in meV per Cr, by the share of Cr–Cr pairs that are opposed: this order (half at 2.88 Å, all at 3.31 Å and all at 5.71 Å), −24; half at 2.88 Å, all at 3.31 Å and none at 5.71 Å, −20; all at 2.88 Å, all at 3.31 Å and none at 5.71 Å, −1.2; parallel, 0. With each relaxed and with the full k-points, this state lies 39 meV per Cr below parallel spins. The list leaves out further states, from +34 up.", "By our own fit to the orders' energies, the couplings compete. So a non-collinear order, which this search leaves out, may be lower.", "This order strains the crystal by up to 0.4% and shifts atoms by up to 0.04 Å, which is averaged out in the structure above.", "Band gap (revPBE): none, so it is a metal. The density of states at the Fermi level, averaged over about 0.1 eV, is 0.57 per eV per atom."], "on_the_method": {"caveats": ["By our own fit to the orders' energies, the couplings compete. So a non-collinear order, which this search leaves out, may be lower."]}}, "run_times": {"this_calculation": ["revPBE single point, 16 runs: from 7 s (8 atoms, 90 k-points, spin-polarised) to 48 s (16 atoms, 112 k-points, spin-polarised, light settings) on 4 vCPUs, summing to 6.4 min.", "revPBE single point, 7 runs (16 atoms, spin-polarised): from 6 s (120 k-points, light settings) to 29 s (350 k-points) on 16 vCPUs, summing to 96 s.", "revPBE relaxation, 4 runs (spin-polarised): from 9 s (8 atoms, 320 k-points, 7 steps) to 27 s (16 atoms, 150 k-points, 9 steps) on 16 vCPUs (AMD EPYC), summing to 74 s.", "revPBE single point with band energies (16 atoms, 350 k-points, bands at 258 k-points, spin-polarised): 33 s on 16 vCPUs (AMD EPYC).", "Together these used 80 vCPU-minutes."]}}